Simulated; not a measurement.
{"formula": "MnRu5Ir6", "space_group": "Cmmm", "property": "Mössbauer parameters", "of": {"nucleus": "193Ir"}, "method": {"name": "r²SCAN", "program": "dft", "known_error": "These runs use the DFT code's usual PAW data, as the ground state did."}, "notes": ["The hyperfine field rests on the calculated magnetic order, leaves out its orbital and dipolar parts, which can be as large, and isn't given as a value. It has hardly been tested at this nucleus, and may be several times off.", "Spin–orbit coupling is left out, which can move the gradients at and beside Ir. In our tests it moved some heavy elements' by next to nothing, and Bi's in Bi₂Se₃ by over half.", "The gradients are those of the magnetic state, whose order, uneven filling of the orbitals or slight distortion can give a site a gradient or an asymmetry that the structure's symmetry forbids.", "The remaining notes are on the crystal's structure and ground state.", "A non-collinear magnetic order, of which none was calculated, may be lower.", "r²SCAN can give a metal moments that are too large, or that the real one lacks, and can choose the wrong order."], "structure": {"cell": {"a": 3.809, "b": 11.464, "c": 7.619}, "sites": [["Mn", "2a", 0, 0, 0], ["Ru", "2d", 0, 0, 0.5], ["Ru", "4i", 0, 0.3285, 0], ["Ru", "4j", 0, 0.3327, 0.5], ["Ir", "4l", 0, 0.5, 0.2532], ["Ir", "8n", 0, 0.1669, 0.2501]], "relaxed_in": "r²SCAN", "starting_structure": "a calculated one from the Alexandria database"}, "values": {"sites": {"Ir1": {"isomer_shift_mm_per_s": 0.68, "quadrupole_splitting_mm_per_s": -0.63, "Vzz_1e21_V_per_m2": -3.95, "asymmetry": 0.43, "Vzz_axis": "along b", "contact_hyperfine_field_T": null}, "Ir2": {"isomer_shift_mm_per_s": 0.81, "quadrupole_splitting_mm_per_s": -0.32, "Vzz_1e21_V_per_m2": -1.96, "asymmetry": 0.56, "Vzz_axis": "along a", "contact_hyperfine_field_T": null}}, "mean_isomer_shift_mm_per_s": 0.77}, "ground_state": {"method": "r²SCAN", "program": "dft", "energy_above_hull_meV_per_atom": 39, "magnetic_order": "antiferromagnetic"}, "notes_on_the_results": {"notes": ["The parameters are for atoms at rest. Velocities are for the γ ray of 73 keV. The splitting has the sign of eQVzz, for the ground level's tabulated quadrupole moment Q of +751 mb (Stone, IAEA, INDC(NDS)-0833, 2021). A site's number counts its element's sites in the structure's order.", "At Ir1 the calculation gives a contact hyperfine field of size 27.0 T.", "At Ir2 the calculation gives a contact hyperfine field of size 15.8 T.", "By Löwdin's projections in the DFT code, Ir1's d orbitals hold 7.87 electrons, and dxy + dx²−y² − (dxz + dyz)/2 − dz² is +0.04, with z along the axis of Vzz; Ir2's d orbitals hold 7.84 electrons, and dxy + dx²−y² − (dxz + dyz)/2 − dz² is +0.02, with z along the axis of Vzz. These counts move charge from anions to cations, so they compare only between sites with like neighbours, and to about 0.03 electron. A positive imbalance makes Vzz more positive, but uneven p orbitals, which aren't counted, often outweigh it.", "The isomer shift is against Ir metal, from the density at the nucleus by a straight line that is fitted to the measured shifts of 7 sites. So few sites make the known error itself unsure, and five of them are complex ions, which we calculated in salts of our own choice."]}, "run_times": {"this_property": ["r²SCAN single point with electric field gradients (24 atoms, 576 k-points, spin-polarised): 5.2 min on 16 vCPUs (Intel Xeon).", "r²SCAN single point with electric field gradients on a coarser k-mesh as a check (24 atoms, 324 k-points, spin-polarised): 2.9 min on 16 vCPUs (Intel Xeon).", "r²SCAN single point (24 atoms, 324 k-points, spin-polarised): 64 s on 16 vCPUs (AMD EPYC).", "Together these used 2.4 vCPU-hours."]}}